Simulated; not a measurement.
{"formula": "Bi1.5Fe0.5S3", "space_group": "P1", "property": "random alloy", "of": {"alloy": "(Bi1-xFex)2S3", "x": 0.25}, "method": {"name": "r²SCAN+rVV10 on a special quasirandom cell of 60 atoms, at 0 K and without the entropy of mixing; the gap is HSE06's without spin–orbit coupling, from that cell's highest filled level to its lowest empty one", "program": "The DFT code, and icet 4.0 for the arrangement", "known_error": "In our tests on 44 magnetic insulators of 3d metals, HSE06 missed the measured gap, mostly an edge of absorption, by 0.7 eV on average, and was usually too wide."}, "notes": ["Those differ slightly, which adds to the error of any difference between the runs, and can by itself fail a check.", "The gap is that of one small arrangement, whose outermost levels may lie on a few atoms, so it can differ in a larger cell.", "Without a U, r²SCAN's gap in a compound with moments on an open d shell can be several times too narrow, or missing.", "HSE06 can hold up the moments of an open d shell, and open a false gap in a compound that is really a metal, or make a real gap far too wide.", "r²SCAN+rVV10 can choose the wrong magnetic order for an end member, or give one to a crystal that really has none.", "Spin–orbit coupling is left out, which may narrow the gap.", "Fe could take 8 kinds of site, and which it prefers wasn't sought."], "caution": "Some of these results are doubtful; see the notes after them.", "values": {"band_gap_eV": 1.58, "mixing_energy_meV_per_atom": 62.4, "interaction_parameter_eV_per_shared_site": 0.832, "formation_energy_eV_per_atom": -0.387, "net_spin_moment_μB_per_atom": 0.0, "mean_sizes_of_spin_moments_in_atomic_spheres_μB": {"Fe": 3.52}, "density_g_per_cm3": 5.66, "volume_Å3_per_atom": 25.68, "volume_above_vegards_law_percent": 7.6}, "structure": {"cell": {"a": 3.927, "b": 10.285, "c": 12.733, "alpha": 90, "beta": 90, "gamma": 90}, "sites": [[{"Bi": 0.75, "Fe": 0.25}, "1a", 0, 0, 0], [{"Bi": 0.75, "Fe": 0.25}, "1a", 0, 0.3832, 0.174], [{"Bi": 0.75, "Fe": 0.25}, "1a", 0.25, 0.5, 0.5854], [{"Bi": 0.75, "Fe": 0.25}, "1a", 0.375, 0.1943, 0.5], [{"Bi": 0.75, "Fe": 0.25}, "1a", 0.375, 0.6943, 0.0854], [{"Bi": 0.75, "Fe": 0.25}, "1a", 0.625, 0.3111, 0.9114], [{"Bi": 0.75, "Fe": 0.25}, "1a", 0.75, 0.8111, 0.674], [{"Bi": 0.75, "Fe": 0.25}, "1a", 0.875, 0.8832, 0.4114], ["S", "1a", 0.125, 0.164, 0.8502], ["S", "1a", 0.25, 0.664, 0.7352], ["S", "1a", 0.375, 0.0303, 0.3502], ["S", "1a", 0.375, 0.7061, 0.4903], ["S", "1a", 0.375, 0.8661, 0.921], ["S", "1a", 0.625, 0.2061, 0.095], ["S", "1a", 0.625, 0.5303, 0.2352], ["S", "1a", 0.75, 0.3661, 0.6644], ["S", "1a", 0.75, 0.4882, 0.9903], ["S", "1a", 0.875, 0.3282, 0.421], ["S", "1a", 0.875, 0.8282, 0.1644], ["S", "1a", 0.875, 0.9882, 0.595]], "relaxed_in": "r²SCAN+rVV10", "starting_structure": "one between the relaxed Bi2S3 and Fe2S3, both begun in the structure of Bi2S3, which is a measured one from the Crystallography Open Database"}, "ground_state": {"method": "r²SCAN+rVV10", "program": "dft", "energy_above_hull_meV_per_atom": 92}, "notes_on_the_results": {"notes": ["The cell didn't keep the structure that is given, since its atoms moved up to 1.1 Å from their sites, so its values are those of a distorted form.", "Fe2S3 keeps this space group, but differs much from Bi2S3 in its atoms' places or its cell's shape, and the mixing energy and Vegard's law are taken from that form.", "Among measured and predicted phases the hull is of Bi2S3 (Pnma), Fe3S4 (Fd-3m) and FeS2 (Pnnm), and lies 30 meV per atom below those end members.", "The cell's spins were started in the antiferromagnetic order that was found for Fe2S3. No other start was tried, so a lower state may exist, and a real alloy's spins may be disordered. The mixing energy is taken from each end member's own lowest state, which for Bi2S3 has no moments.", "The search for the arrangement kept half of the Fe atoms on the sites of each direction of spin, as a random alloy has them on average. The cell is partly ordered, since its pairs' correlations miss a random alloy's by up to 0.42, so its mixing energy may differ from a random alloy's.", "Two Fe atoms in the cell lie only 2.91 Å apart, against 3.82 for the nearest two of Bi, so its values may be those of bonded pairs.", "The structure is the supercell's average, in Bi2S3's symmetry, and the atoms lie up to 1.09 Å from its sites. A learned potential took the relaxation's first steps, and DFT finished it.", "The formation energy is relative to rhombohedral Bi, ferromagnetic bcc Fe and orthorhombic S₈.", "The FeS₂ on the hull lies 7 meV per atom below its usual form, which is in space group Pa-3 (COD 7700358)."]}, "run_times": {"this_property": ["r²SCAN+rVV10 single point, 2 runs (20 atoms): 8 s (12 k-points) and 31 s (20 k-points, spin-polarised) on 4 vCPUs.", "r²SCAN+rVV10 single point (60 atoms, 24 k-points, spin-polarised): 4.1 min on 16 vCPUs (Intel Xeon).", "r²SCAN+rVV10 relaxation (20 atoms, 20 k-points, 7 steps): 17 s on 4 vCPUs (AMD EPYC 9R45).", "r²SCAN+rVV10 relaxation, 2 runs: 17 s (20 atoms, 90 k-points, 2 steps) and 4.3 min (60 atoms, 18 k-points, spin-polarised, 7 steps) on 16 vCPUs.", "r²SCAN+rVV10 single point with band energies, 5 runs: from 5 s (20 atoms, 20 k-points, bands at 22 k-points) to 21 min (60 atoms, 24 k-points, bands at 94 k-points, spin-polarised) on 16 vCPUs, summing to 37 min.", "r²SCAN+rVV10 single point with band energies, 2 runs (20 atoms, 20 k-points, bands at 10 k-points): 9 to 11 s each on 4 vCPUs (AMD EPYC).", "r²SCAN+rVV10+SOC single point with band energies, 2 runs (20 atoms, 12 k-points): 13 s (bands at 16 k-points) and 18 s (with a search for the band edges over many further k-points) on 16 vCPUs (AMD EPYC).", "The learned potential PET-OMat, first guess at the structure, which DFT may not use (20 atoms): 25 s on 4 vCPUs (AMD EPYC).", "r²SCAN+rVV10 single point, 4 runs (20 atoms, 24 k-points, spin-polarised): 24 to 39 s each on 4 vCPUs (AMD EPYC), summing to 1.9 min.", "r²SCAN+rVV10 single point, 143 runs (light settings): from 6 s (20 atoms, 96 k-points) to 79 s (20 atoms, 96 k-points, spin-polarised) on 16 vCPUs (AMD EPYC), summing to 60 min.", "r²SCAN+rVV10 relaxation, 55 runs: from 19 s (20 atoms, 48 k-points, spin-polarised, 4 steps) to 6.9 min (40 atoms, 72 k-points, spin-polarised, 28 steps) on 16 vCPUs (AMD EPYC), summing to 86 min.", "r²SCAN+rVV10 single point, 7 runs (20 atoms, spin-polarised, light settings): from 30 s (84 k-points) to 7.7 min (96 k-points) on 16 vCPUs (AMD EPYC), summing to 35 min.", "r²SCAN+rVV10 single point with band energies, 3 runs (20 atoms, 96 k-points, spin-polarised): from 25 s (bands at 14 k-points) to 54 s (bands at 88 k-points) on 16 vCPUs (AMD EPYC), summing to 1.7 min.", "The learned potential PET-OMat, relaxations of the shaken end members, with the choice of their supercell (60 atoms): 2.3 min on 4 vCPUs (AMD EPYC).", "icet and the learned potential PET-OMat, search for a special quasirandom structure, and its relaxation to start DFT from, 2 runs (60 atoms): 1.9 to 2.7 min each on 4 vCPUs (AMD EPYC).", "r²SCAN+rVV10 relaxation, unconverged (60 atoms, 18 k-points, spin-polarised, 6 steps): 4.0 min on 16 vCPUs (Intel Xeon).", "HSE06 single point with band energies (60 atoms, 4 k-points, bands at 3 k-points, spin-polarised): 3.2 min on 32 vCPUs (Intel Xeon).", "Together these used 64 vCPU-hours.", "Of these, the runs added for a random alloy's supercell (methods run: r²SCAN+rVV10, a learned potential, HSE06) used 64 vCPU-hours.", "A calculation may also rest on runs that weren't added for it.", "Its runs, timed or not, include those on its pure end members."]}}